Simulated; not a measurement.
{"formula": "Mn2Ni4Zn3", "space_group": "P-3m1", "property": "Bader charges", "method": {"name": "r²SCAN, with Bader's analysis of the density", "program": "our DFT code", "known_error": "In our tests on over 100 crystals, our DFT code's and VASP's mean charges of an element differed by 0.01 e in the median, and by about 0.3 e at most, in perchlorates, where our DFT code's match a calculation with all the electrons."}, "notes": ["Sites are numbered by element in the order of the structure's list, and are given only where an element's atoms differ by 0.05 e or more.", "A Bader charge is not an oxidation state: in a salt it's usually smaller, and in an alloy it also counts how the atoms share the space.", "Our own script averages the atoms' charges, and gives any maximum of the density on a bond between two like atoms of a non-metal or metalloid to those atoms.", "Electrons between the atoms, as in an electride, count as an atom's unless the density has a maximum there.", "The remaining notes are on the crystal's structure and ground state.", "r²SCAN can give a metal moments that are too large, or that the real one lacks, and can choose the wrong order."], "caution": "The crystal's structure or ground state is in some doubt; see the notes after the results.", "structure": {"cell": {"a": 4.066, "c": 7.568}, "sites": [["Mn", "2d", "1/3", "2/3", 0.2182], ["Ni", "2c", 0, 0, 0.3306], ["Ni", "2d", "1/3", "2/3", 0.891], ["Zn", "1a", 0, 0, 0], ["Zn", "2d", "1/3", "2/3", 0.5662]], "relaxed_in": "r²SCAN", "starting_structure": "a calculated one from the Alexandria database"}, "values": {"mean_charges_e": {"Mn": 0.61, "Ni": -0.39, "Zn": 0.11}, "charges_of_unlike_sites_e": {"Zn1": 0.17, "Zn2": 0.09}, "mean_basin_volumes_Å3": {"Mn": 10.9, "Ni": 12.7, "Zn": 11.9}}, "ground_state": {"method": "r²SCAN", "program": "our DFT code", "energy_above_hull_meV_per_atom": 31, "magnetic_order": "ferromagnetic"}, "notes_on_the_results": {"notes": ["The remaining notes are on the crystal's structure and ground state.", "The crystal's relaxation moved far from the starting structure.", "The crystal's relaxation began in space group C2/m with 9 atoms in the primitive cell, and ended within 0.03 Å of the higher symmetry of space group P-3m1."]}, "run_times": {"this_property": ["Our DFT code, r²SCAN single point with Bader charges (9 atoms, 864 k-points, spin-polarised): 66 s on 16 vCPUs (AMD EPYC)."]}}